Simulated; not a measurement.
{"formula": "CmPt2Sn", "space_group": "P6_3/mmc", "property": "Mössbauer parameters", "of": {"nucleus": "119Sn"}, "method": {"name": "r²SCAN", "program": "dft", "known_error": "In our tests its isomer shifts missed 27 measured ones by 0.12 mm/s on average, and its splittings were typically a quarter off, and too large for tin(II)."}, "notes": ["The parameters are for atoms at rest. Velocities are for the γ ray of 23.87 keV. The splitting has the sign of eQVzz, for the excited level's tabulated quadrupole moment Q of −132 mb (Stone, IAEA, INDC(NDS)-0833, 2021).", "The hyperfine field rests on the calculated magnetic order, leaves out its orbital and dipolar parts, and isn't given as a value. At Sb in Pd₂MnSb it was 15% too large (Phys. Rev. C 13, OSTI 7362589).", "The isomer shift is against CaSnO₃ or SnO₂, from the density at the nucleus by a straight line that is fitted to the measured shifts of 27 sites. How well it ranks similar crystals hasn't been tested.", "Spin–orbit coupling is left out, which can move the gradients at and beside Cm, Pt and Sn. In our tests it moved some heavy elements' by next to nothing, and Bi's in Bi₂Se₃ by over half.", "The gradients are those of the magnetic state, whose order, uneven filling of the orbitals or slight distortion can give a site a gradient or an asymmetry that the structure's symmetry forbids.", "The remaining notes are on the crystal's structure and ground state.", "Nearly all the compounds of Cm from which the hull is built are copies of like elements' compounds, so a missing competing phase is likelier than usual.", "r²SCAN can choose the wrong magnetic order in a metal."], "structure": {"cell": {"a": 4.565, "c": 9.246}, "sites": [["Cm", "2c", "1/3", "2/3", 0.25], ["Pt", "4f", "1/3", "2/3", 0.586], ["Sn", "2a", 0, 0, 0]], "relaxed_in": "r²SCAN", "starting_structure": "a calculated one, made by putting other elements into a structure from the Materials Project or the Crystallography Open Database, with its cell estimated from like compounds, by learned potentials and a fit to DFT's volumes"}, "values": {"sites": {"Sn": {"isomer_shift_mm_per_s": 1.56, "quadrupole_splitting_mm_per_s": -1.29, "Vzz_1e21_V_per_m2": 15.5, "asymmetry": 0.0, "Vzz_axis": "along c", "contact_hyperfine_field_T": null}}}, "ground_state": {"method": "r²SCAN", "program": "dft", "energy_above_hull_meV_per_atom": 8, "magnetic_order": "antiferromagnetic"}, "notes_on_the_results": {"notes": ["At Sn the calculation gives a contact hyperfine field of zero.", "By Löwdin's projections, Sn's valence shell holds 1.35 s and 2.80 p electrons, of which the p orbital along the axis of Vzz holds 0.85 electrons, and the two across it 0.98 each on average. These counts move charge from anions to cations, so they compare only between sites with like neighbours, and to about 0.03 electron. In our tests an imbalance of under 0.2 electron followed the gradient poorly. In a few test crystals an s electron was worth about +3.6 mm/s of shift, and a p electron −0.4."]}, "run_times": {"this_property": ["r²SCAN single point with electric field gradients, 2 runs (16 atoms, spin-polarised): 22 s (270 k-points) and 39 s (588 k-points) on 16 vCPUs (AMD EPYC).", "r²SCAN single point (16 atoms, 432 k-points, spin-polarised): 82 s on 16 vCPUs (Intel Xeon).", "Together these used 38 vCPU-minutes."]}}